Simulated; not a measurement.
{"formula": "YZnGa3", "space_group": "I4mm", "property": "relaxed structure and formation energy", "method": {"name": "r²SCAN", "program": "dft", "known_error": "On alloys and other crystals with few anions or none in our tests, it missed measured formation enthalpies by 0.05 eV per atom and volumes by 1.5% on average. Its competing phases and elements may have used any of our builds. Put on one zero, their energies agreed within 0.13 meV per atom in nine of ten, but about one magnetic run in fifty ended in another state."}, "notes": ["A learned potential took the relaxation's first steps, and DFT finished it. No distortion of lower symmetry was looked for, except any that an order of spins or orbitals brings, so the crystal may be unstable against one.", "The hull is built from a list of measured and predicted phases of these elements, in the same method. Most of those were relaxed by a learned potential and then loosely by DFT, which in a few left the potential's cell as it was.", "In our tests the cohesive energies of 22 transition metals missed by 0.4 eV per atom on average, and a compound carries its elements' errors in proportion.", "The states at the Fermi level are averaged over about 0.1 eV.", "A label such as Ga1 counts that element's sites, in the structure's order.", "The formation energy is relative to hcp Y (ferromagnetic in r²SCAN, unlike the real metal; the moments lower that metal by about 40 meV per Y atom), hcp Zn and α-Ga.", "Our list of phases has no other structure of this formula, so none was compared."], "structure": {"cell": {"a": 4.19, "c": 10.517}, "sites": [["Y", "2a", 0, 0, 0], ["Zn", "2a", 0, 0, 0.3828], ["Ga", "2a", 0, 0, 0.6074], ["Ga", "4b", 0, 0.5, 0.2506]], "relaxed_in": "r²SCAN", "before_relaxation": {"source": "a calculated one from the Alexandria database", "space_group": "I4mm", "cell": {"a": 4.223, "c": 10.688}, "sites": [["Y", "2a", 0, 0, 0], ["Zn", "2a", 0, 0, 0.3843], ["Ga", "2a", 0, 0, 0.6084], ["Ga", "4b", 0, 0.5, 0.2515]]}}, "values": {"formation_energy_eV_per_atom": -0.457, "energy_above_hull_meV_per_atom": 43, "cohesive_energy_eV_per_atom": 3.28, "band_gap_eV": 0.0, "states_at_fermi_level_per_eV_per_atom": 0.16, "unenhanced_sommerfeld_coefficient_mJ_per_K2_per_mol_of_atoms": 0.39, "density_g_per_cm3": 6.54, "volume_Å3_per_atom": 18.46, "magnetic_order": "none", "dimensions_of_bonding": 3, "is_polar": true, "nearest_neighbours_Å": {"Zn–Ga": 2.36, "Y–Ga": 3.17}, "neighbours": {"Y": "12 Ga (4 at 3.17, 4 at 3.36 and 4 at 3.37 Å) and 4 Zn at 3.21 Å", "Zn": "5 Ga (1 at 2.36 and 4 at 2.51 Å) and 4 Y at 3.21 Å", "Ga1": "1 Zn at 2.36 Å, 4 Ga at 2.58 Å and 4 Y at 3.17 Å", "Ga2": "2 Zn at 2.51 Å, 6 Ga (2 at 2.58 and 4 at 2.96 Å) and 4 Y (2 at 3.36 and 2 at 3.37 Å) [distorted cuboctahedron]"}, "lowest_mixture_of_other_formulas": [{"formula": "YZn2Ga2", "space_group": "I4/mmm", "share_of_atoms": 0.5, "formation_energy_eV_per_atom": -0.524, "structure_is_by_analogy": true}, {"formula": "YGa6", "space_group": "P4/nbm", "share_of_atoms": 0.28, "formation_energy_eV_per_atom": -0.345, "structure_is_from": "the Materials Project"}, {"formula": "Y3Ga8", "space_group": "C2/m", "share_of_atoms": 0.22, "formation_energy_eV_per_atom": -0.64, "structure_is_by_analogy": true}], "energy_above_that_mixture_meV_per_atom": 43}, "notes_on_the_results": {"notes": ["No lower state came from starting with parallel spins.", "Its electrons could fill whole bands, but these overlap the next by at least 0.82 eV."]}, "run_times": {"relaxation_and_ground_state": ["The learned potential PET-MAD, first guess at the structure, which DFT may not use (5 atoms): 15 s on 4 vCPUs (AMD EPYC).", "r²SCAN single point, 5 runs (5 atoms): from 6 s (400 k-points, light settings) to 12 s (972 k-points) on 4 vCPUs (AMD EPYC), summing to 45 s.", "r²SCAN relaxation, 2 runs (5 atoms): 13 s (400 k-points, 6 steps) and 19 s (972 k-points, 4 steps) on 4 vCPUs (AMD EPYC).", "r²SCAN single point with band energies (5 atoms, 512 k-points, bands at 210 k-points): 18 s on 4 vCPUs (AMD EPYC).", "Together these used 7.3 vCPU-minutes."]}}